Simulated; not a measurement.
{"formula": "C15H8ClNO2", "space_group": "P-1", "property": "spin–orbit splittings at the band edges", "method": {"name": "r²SCAN with spin–orbit coupling", "program": "dft", "known_error": "In our tests on 11 semiconductors with no atom heavier than tellurium, r²SCAN's split-off energies were typically 5% under the measured ones (in Carrier and Wei, arXiv:cond-mat/0403409), while its gaps are usually too narrow, and its spin splittings have had only one test against measurement (Sakano et al., arXiv:1205.3005)."}, "notes": ["The bands, and so the gap, were made self-consistent with spin–orbit coupling, with no atom moved.", "The crystal has an inversion, which with time reversal keeps every level twofold, so no band's spins are split.", "Coordinates of k are in the reciprocal axes of the conventional cell.", "The remaining notes are on the crystal's structure and ground state.", "In a crystal of molecules, the gap in r²SCAN+rVV10 was typically 35 to 45% narrower than by G₀W₀ in our tests."], "values": {"r²SCAN_gap_without_the_coupling_eV": 2.64, "r²SCAN_gap_with_the_coupling_eV": 2.63, "valence_top_at": "Γ", "conduction_bottom_at": "near k = (−0.21, 0.25, 0.29)", "valence_spin_splitting_meV": 0, "valence_spin_splitting_coefficient_α_eV_Å": 0, "conduction_spin_splitting_meV": 0, "conduction_spin_splitting_coefficient_α_eV_Å": 0}, "structure": {"cell": {"a": 7.392, "b": 7.659, "c": 9.672, "alpha": 83.7, "beta": 84.61, "gamma": 87.49}, "sites": [["C", "2i", -0.0034, 0.48, 0.308], ["C", "2i", 0.0271, 0.4055, 0.8139], ["C", "2i", 0.028, 0.9903, 0.2884], ["C", "2i", 0.1185, 0.7583, 0.9679], ["C", "2i", 0.1176, 0.0737, 0.1689], ["C", "2i", 0.1298, 0.6399, 0.095], ["C", "2i", 0.1357, 0.8936, 0.3823], ["C", "2i", 0.1669, 0.4126, 0.3363], ["C", "2i", 0.2026, 0.3369, 0.8459], ["C", "2i", 0.2106, 0.2304, 0.9664], ["C", "2i", 0.3016, 0.5699, 0.1259], ["C", "2i", 0.3062, 0.0621, 0.1453], ["C", "2i", 0.3208, 0.456, 0.2446], ["C", "2i", 0.3241, 0.8864, 0.3565], ["C", "2i", 0.4163, 0.972, 0.2377], ["H", "2i", 0.1182, -0.0003, 0.6922], ["H", "2i", 0.0731, 0.8248, 0.477], ["H", "2i", 0.1222, 0.5554, 0.6215], ["H", "2i", 0.1825, 0.3234, 0.43], ["H", "2i", 0.3244, 0.3709, 0.7793], ["H", "2i", 0.417, 0.608, 0.0532], ["H", "2i", 0.4534, 0.3983, 0.2654], ["H", "2i", 0.4374, 0.0286, 0.7804], ["O", "2i", 0.2453, 0.8083, 0.8837], ["O", "2i", 0.3621, 0.1567, 0.0209], ["N", "2i", 0.0593, 0.1828, 0.0551], ["Cl", "2i", 0.451, 0.7651, 0.4781]], "relaxed_in": "r²SCAN+rVV10", "starting_structure": "a measured one from the Crystallography Open Database"}, "ground_state": {"method": "r²SCAN+rVV10", "program": "dft", "energy_above_hull_meV_per_atom": 280, "magnetic_order": "none"}, "notes_on_the_results": {"notes": ["Without the coupling, neither edge is a threefold level that lies clear of the other bands, so no split-off energy is given.", "The remaining notes are on the crystal's structure and ground state.", "Its volume ends 7% smaller than in the measured structure from which it began. The calculation leaves out thermal and zero-point expansion."]}, "run_times": {"this_property": ["r²SCAN single point, 2 runs (54 atoms): 10 s (18 k-points) and 24 s (75 k-points) on 16 vCPUs (Intel Xeon).", "r²SCAN single point with band energies, 2 runs (54 atoms, 18 k-points): 11 s (bands at 30 k-points) and 36 s (bands at 89 k-points) on 16 vCPUs (Intel Xeon).", "r²SCAN+SOC single point with band energies (54 atoms, 18 k-points, with a search for the band edges over many further k-points): 28 s on 16 vCPUs (AMD EPYC).", "Together these used 29 vCPU-minutes."]}}